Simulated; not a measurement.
{"formula": "NaAuO", "space_group": "I4/mmm", "property": "spin–orbit splittings at the band edges", "method": {"name": "r²SCAN with spin–orbit coupling", "program": "dft", "known_error": "In our tests on 11 semiconductors with no atom heavier than tellurium, r²SCAN's split-off energies were typically 5% under the measured ones (in Carrier and Wei, arXiv:cond-mat/0403409), while its gaps are usually too narrow, and its spin splittings have had only one test against measurement (Sakano et al., arXiv:1205.3005)."}, "notes": ["The bands, and so the gap, were made self-consistent with spin–orbit coupling, with no atom moved.", "The crystal has an inversion, which with time reversal keeps every level twofold, so no band's spins are split.", "Coordinates of k are in the reciprocal axes of the conventional cell.", "The remaining notes are on the crystal's structure and ground state.", "In our tests on compounds of Rh, Ir, Pd, Pt or Au with oxygen or a halogen, the gap in r²SCAN was typically 30 to 50% narrower than HSE06's, which may itself be too wide.", "With spin–orbit coupling a gap in r²SCAN is usually too narrow, so it needn't be nearer the real one than the gap without."], "values": {"r²SCAN_gap_without_the_coupling_eV": 1.63, "r²SCAN_gap_with_the_coupling_eV": 1.49, "valence_top_at": "zone-boundary point k = (1, 0, 0)", "conduction_bottom_at": "near k = (0, 0, 0.52)", "valence_spin_splitting_meV": 0, "valence_spin_splitting_coefficient_α_eV_Å": 0, "conduction_spin_splitting_meV": 0, "conduction_spin_splitting_coefficient_α_eV_Å": 0}, "structure": {"cell": {"a": 9.278, "c": 4.697}, "sites": [["Na", "8i", 0.3297, 0, 0], ["Au", "8h", 0.3383, 0.3383, 0], ["O", "8j", 0.1891, 0.5, 0]], "relaxed_in": "r²SCAN", "starting_structure": "a calculated one, made by putting other elements into a structure from the Materials Project or the Crystallography Open Database and relaxing it with the learned potential PET-OMat"}, "ground_state": {"method": "r²SCAN", "program": "dft", "energy_above_hull_meV_per_atom": 3, "magnetic_order": "none"}, "notes_on_the_results": {"notes": ["Without the coupling, neither edge is a threefold level that lies clear of the other bands, so no split-off energy is given."]}, "run_times": {"this_property": ["r²SCAN+SOC single point with band energies (12 atoms, 45 k-points, with a search for the band edges over many further k-points): 8 s on 16 vCPUs (Intel Xeon)."]}}